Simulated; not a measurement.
{"formula": "C4H4CoN2O6V2", "space_group": "C2/c", "property": "band gap and magnetic moments under pressure", "method": {"name": "r²SCAN+rVV10, from cells of slightly less and more volume with the shape and atoms relaxed, at 0 K", "program": "dft", "known_error": "In our tests of r²SCAN on nine mostly stiff crystals without moments, the gap's dE/d ln V was on average 1.0 eV from the measured one and its dE/dP 7 meV per GPa, though a soft crystal's error per GPa can be many times that, and those tests say nothing of a magnet's slopes."}, "notes": ["The remaining notes are on the crystal's structure and ground state.", "Without a U, the gap in r²SCAN+rVV10 of a compound with moments on an open d shell can be several times too narrow.", "r²SCAN+rVV10 can choose the wrong magnetic order, or give one to a crystal that really has none."], "caution": "Some of these results are doubtful; see the notes after them.", "values": {"gap_slope_with_pressure_meV_per_GPa": -6.3, "gap_slope_with_log_volume_eV": 0.32, "least_direct_gap_slope_with_log_volume_eV": 0.33, "log_moment_slope_with_log_volume": -0.16, "hydrostatic_bulk_modulus_GPa": 50.5}, "structure": {"cell": {"a": 12.778, "b": 9.746, "c": 6.988, "beta": 111.73}, "sites": [["Co", "4c", 0.25, 0.25, 0], ["V", "8f", 0.1062, 0.0239, 0.1927], ["C", "4e", 0, 0.415, 0.25], ["C", "4e", 0, 0.6876, 0.25], ["C", "8f", 0.0992, 0.4884, 0.3387], ["O", "8f", 0.0598, 0.0465, 0.4223], ["O", "8f", 0.1728, 0.1649, 0.1788], ["O", "8f", 0.1987, 0.0991, 0.8077], ["N", "8f", 0.0992, 0.3739, 0.839], ["H", "4e", 0, 0.304, 0.25], ["H", "4e", 0, 0.7985, 0.25], ["H", "8f", 0.1798, 0.4377, 0.4106]], "relaxed_in": "r²SCAN+rVV10", "starting_structure": "a measured one from the Crystallography Open Database"}, "ground_state": {"method": "r²SCAN+rVV10", "program": "dft", "energy_above_hull_meV_per_atom": 150, "band_gap_eV": 1.26, "magnetic_order": "antiferromagnetic"}, "notes_on_the_results": {"notes": ["With 2% less and more volume (steps of 0.02 in ln V), and the shape and atoms relaxed, in the same magnetic order, the pressure changes by +1.05 and −0.97 GPa, which is a bulk modulus of 50.5 GPa. Each 1% of volume changes a by 0.04%, b by 0.60% and c by 0.32%, and the angles too.", "The r²SCAN+rVV10 gap changes by −5 meV when squeezed and by +8 meV when stretched, so dE/d ln V is 0.32 eV and dE/dP is −6.3 meV per GPa.", "The least direct gap changes by −5 meV when squeezed and by +8 meV when stretched, so its dE/d ln V is 0.33 eV and its dE/dP is −6.5 meV per GPa.", "The integral of the spin density's size, which is 0.17 μB per atom, changes by +0.31% when squeezed and by −0.32% when stretched, so d ln m/d ln V is −0.16.", "A slope of under 1 eV in the volume is within the method's error, so even its sign is unsure.", "The remaining notes are on the crystal's structure and ground state.", "Learned potentials relaxed some other structures of this formula and put them higher, and DFT didn't calculate them, so one may still be lower."]}, "run_times": {"this_property": ["r²SCAN+rVV10 relaxation in a fixed cell, 9 runs (38 atoms, 120 k-points, spin-polarised): from 1.8 min (2 steps) to 5.0 min (6 steps) on 16 vCPUs (AMD EPYC), summing to 32 min.", "r²SCAN+rVV10 single point with band energies, 3 runs (38 atoms, 120 k-points, spin-polarised): from 67 s (bands at 54 k-points) to 77 s (bands at 46 k-points) on 16 vCPUs (AMD EPYC), summing to 3.6 min.", "Together these used 9.5 vCPU-hours."]}}